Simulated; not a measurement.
{"material": "amorphous SiO₂/largely crystalline HfO₂ with an oxide layer of 50% B and 50% Pa, at 3.6×10¹⁴ cations/cm²", "family": "thinner and thicker dipole layers between amorphous silica and largely crystalline hafnia", "design": {"dopant": "Pa", "codopant": "B", "share": 50, "cations": 4}, "added_cations_1e14_per_cm2": {"B": 1.81, "Pa": 1.81}, "method": "Learned potentials made this structure. NEP89 quenched the two films, and PET-MAD relaxed them, and then, with every mass set to 25 u, melted the middle of the stack at 5000 K, held it at 3200 K for 4.5 ps, cooled it to 1400 K in 9 ps and then to 100 K, and relaxed it. r²SCAN at 500 eV (PAW, Γ point, dipole correction) then relaxed it for up to 12 steps, towards 0.12 eV/Å. Atoms tagged 0 stayed where the potentials put them, and those tagged 2 moved as one body. The undoped stacks' and crystalline oxides' values were calculated beforehand in the DFT code, with the same PAW files. A threshold shift is the vacuum step of a blank, which is the same stack with a layer of HfO₂, less this stack's. The blank's layer has as many cations as this one. What HSE06 adds to the blank is taken from a blank with eight. No cell was tested for whether bonds still join the silica to the hafnia.", "check_against_measurements": "At this dose the method failed its check. With La, Al and Y, mean shifts from the blank were 0.165 V off, where predicting no shift gives 0.166, though the three came out in the measured order. From the stack with no layer, which wasn't the check's zero, they were 0.05 V off. The measured values were interpolated or scaled from other doses, and the other elements and quantities are unchecked at this one. No measured shift was compared for B. No measured shift was compared for Pa.", "limits": "There is no silicon channel, gate metal or fixed charge, and the layer was put at the interface by hand. The potentials have no explicit long-range electrostatics. PET-MAD's energies favour large dipoles more than r²SCAN's do, so it probably exaggerates differences between layers. The slab's free faces can set its gap. The melt's height is fixed by an assumed volume for each oxide, which the added thickness mostly repeats.", "note": "This is one small glass. Its step scatters from glass to glass by 0.6 to 1.2 V, depending on the layer, so only the mean of many is a prediction. A state's shares are as the DFT code divides it among the atoms, and another division would give other shares.", "zero_of_the_shifts": "The blank only adds HfO₂ to HfO₂, which should shift nothing, yet its vacuum step lies 0.21 ± 0.05 V from that of the stack with no layer, for an unknown cause. So the zero of these shifts is unsure by about that much, and those from the blank were mostly more negative than the measured ones.", "threshold_shift_of_all_cells_V": {"mean": -0.231, "standard_error": 0.065, "cells": 126, "mean_from_the_stack_with_no_layer": -0.014}, "r2SCAN": {"vacuum_step_hafnia_less_silica_eV": -1.328, "slab_gap_eV": 2.698, "highest_filled_state_shares": {"Si": 0.02, "O": 0.94, "Hf": 0.04, "B": 0.0, "Pa": 0.0}, "lowest_empty_state_shares": {"Si": 0.0, "O": 0.09, "Hf": 0.01, "B": 0.0, "Pa": 0.91}, "threshold_shift_V": 0.007, "largest_force_left_eV_per_angstrom": 0.032, "dopants": {"B": {"effective_coordination_number": 2.9, "oxygen_bond_angstrom": 1.37, "share_of_its_oxygens_on_Si": 0.5, "share_of_its_oxygens_on_Hf": 0.5}, "Pa": {"effective_coordination_number": 4.82, "oxygen_bond_angstrom": 2.161, "share_of_its_oxygens_on_Si": 0.55, "share_of_its_oxygens_on_Hf": 0.55}}, "Si_O_Si_bridges": 43, "oxygens_on_one_Si": 10, "O_O_bonds": 0}, "structure_from_the_learned_potentials": {"cell_angstrom": [10.5, 10.5, 28.0], "elements": "Si Si O O O O Si Si O Si Si Si O O Si O O O O O Si Si Si O Si Si O O Si Si O Si O O O O O Si Si O O O O O O O O O O O Si O Si O O O Si O O O Si O O O O O O O O Si Si O O O O O Hf Hf Hf O O O Hf O O O O O Hf O Hf O Hf O O O O Hf O O Hf O Hf Hf Hf O O Hf Hf O Hf O O O O O Hf O O O O O Hf Hf Hf O Hf O Hf O O O O O O Hf O O O O O Hf O Hf B O O O Pa B O O O Pa O O", "tags": "111011101000100000101010100111110001000011100110010010100101111001100101112111111212122221212121122212221112112222121112212121122211112222221121111111111111", "positions_angstrom": [[3.394, 1.549, 13.942], [8.288, 0.912, 9.35], [2.166, 5.829, 9.741], [2.651, 1.291, 7.349], [2.874, 2.141, 15.327], [3.875, 7.948, 13.627], [4.221, 9.26, 12.69], [8.625, 1.405, 6.239], [9.702, 7.508, 14.535], [2.862, 2.906, 7.279], [1.826, 6.92, 8.632], [10.411, 3.842, 6.19], [7.842, 7.733, 12.831], [6.499, 3.457, 7.513], [7.624, 4.631, 7.557], [4.256, 3.054, 6.358], [7.015, 5.874, 6.733], [8.949, 10.359, 5.817], [5.69, 6.547, 11.818], [7.37, 8.236, 5.691], [0.135, 10.482, 11.172], [3.783, 0.12, 7.386], [2.808, 4.397, 10.128], [3.461, 9.398, 6.355], [6.67, 7.862, 11.762], [7.291, 8.768, 8.897], [8.755, 1.414, 7.882], [5.441, 5.28, 16.66], [0.515, 2.006, 13.267], [8.068, 3.943, 10.416], [9.388, 10.488, 10.114], [5.482, 4.945, 11.905], [2.096, 7.242, 5.486], [6.136, 8.044, 8.007], [7.091, 1.838, 5.753], [0.738, 6.042, 12.395], [9.135, 4.276, 7.102], [0.604, 6.722, 5.973], [6.324, 7.329, 6.544], [3.176, 3.6, 8.738], [4.684, 2.445, 13.497], [10.258, 1.292, 12.044], [8.007, 2.329, 10.116], [7.843, 4.937, 9.12], [9.776, 2.42, 5.608], [7.352, 8.006, 10.308], [1.646, 8.343, 9.386], [1.421, 3.504, 6.772], [3.222, 7.095, 7.809], [9.476, 4.409, 11.072], [3.409, 7.758, 6.331], [8.639, 8.682, 7.938], [8.086, 7.775, 14.442], [4.869, 7.239, 5.822], [3.274, 9.143, 11.366], [10.0, 7.893, 5.708], [8.78, 8.806, 6.29], [1.505, 0.216, 10.287], [7.026, 10.352, 9.145], [6.817, 4.185, 11.431], [0.381, 4.53, 11.904], [5.362, 4.662, 13.573], [1.591, 3.815, 11.028], [5.224, 0.85, 7.162], [3.758, 9.966, 8.847], [0.236, 3.594, 13.227], [4.169, 4.528, 11.036], [0.204, 5.249, 5.353], [0.657, 6.54, 7.591], [2.587, 9.558, 9.947], [5.748, 2.313, 6.641], [0.358, 9.194, 12.156], [6.167, 6.0, 18.958], [0.92, 2.399, 18.955], [7.881, 2.488, 22.642], [6.254, 3.049, 15.238], [7.377, 6.078, 17.224], [4.686, 4.313, 18.509], [4.739, 7.723, 18.568], [10.294, 1.45, 14.614], [8.523, 7.712, 17.067], [2.632, 5.992, 22.636], [9.95, 7.722, 18.518], [10.323, 2.49, 22.585], [0.887, 9.526, 18.872], [7.883, 5.986, 22.637], [2.625, 9.491, 22.639], [10.277, 7.743, 20.628], [9.028, 7.739, 22.214], [3.246, 4.214, 17.07], [6.441, 9.487, 21.114], [6.212, 2.856, 18.614], [9.029, 0.736, 22.217], [8.275, 4.281, 16.928], [7.554, 4.234, 20.825], [5.741, 9.141, 12.153], [8.839, 9.643, 18.517], [3.775, 0.739, 22.215], [5.027, 0.738, 20.63], [7.556, 0.735, 20.829], [2.241, 2.475, 17.213], [5.028, 7.737, 20.628], [3.775, 7.74, 22.212], [3.778, 4.24, 22.216], [9.99, 0.788, 18.579], [6.137, 9.441, 18.98], [8.826, 2.416, 18.565], [1.192, 5.992, 21.109], [7.338, 9.46, 17.074], [3.534, 6.029, 18.799], [6.441, 5.986, 21.114], [7.555, 7.739, 20.827], [5.027, 4.238, 20.632], [10.279, 0.739, 20.629], [0.749, 4.202, 17.019], [10.324, 5.991, 22.582], [2.05, 5.882, 17.31], [1.621, 9.123, 15.081], [3.113, 0.554, 17.187], [2.305, 7.743, 20.82], [2.306, 0.742, 20.823], [3.578, 9.344, 18.793], [6.44, 2.485, 21.115], [7.291, 2.484, 16.944], [1.189, 9.492, 21.109], [6.143, 0.682, 17.07], [4.667, 0.596, 18.505], [10.319, 9.492, 22.584], [1.192, 2.491, 21.111], [2.63, 2.491, 22.64], [3.706, 2.442, 18.721], [8.758, 0.968, 16.423], [7.12, 6.562, 15.058], [0.564, 0.837, 16.777], [5.066, 9.487, 22.582], [9.028, 4.236, 22.212], [5.072, 2.487, 22.588], [5.074, 5.991, 22.588], [7.877, 9.488, 22.647], [2.306, 4.241, 20.825], [0.822, 7.586, 17.077], [9.889, 4.211, 18.483], [10.278, 4.237, 20.626], [2.118, 9.294, 17.177], [5.474, 3.322, 14.18], [2.07, 1.657, 13.009], [7.596, 9.172, 15.091], [3.936, 0.029, 13.636], [1.098, 7.772, 13.679], [10.029, 1.066, 15.861], [5.944, 7.892, 16.928], [0.858, 5.934, 19.006], [8.862, 5.956, 18.748], [4.684, 6.568, 15.149], [2.652, 6.105, 15.111], [3.418, 7.68, 16.876]]}, "structure_after_r2SCAN": {"cell_angstrom": [10.5, 10.5, 28.0], "elements": "Si Si O O O O Si Si O Si Si Si O O Si O O O O O Si Si Si O Si Si O O Si Si O Si O O O O O Si Si O O O O O O O O O O O Si O Si O O O Si O O O Si O O O O O O O O Si Si O O O O O Hf Hf Hf O O O Hf O O O O O Hf O Hf O Hf O O O O Hf O O Hf O Hf Hf Hf O O Hf Hf O Hf O O O O O Hf O O O O O Hf Hf Hf O Hf O Hf O O O O O O Hf O O O O O Hf O Hf B O O O Pa B O O O Pa O O", "tags": "111011101000100000101010100111110001000011100110010010100101111001100101112111111212122221212121122212221112112222121112212121122211112222221121111111111111", "positions_angstrom": [[3.346, 1.471, 13.767], [8.287, 0.898, 9.336], [2.152, 5.828, 9.737], [2.651, 1.291, 7.349], [2.799, 2.076, 15.129], [3.81, 7.892, 13.509], [4.216, 9.207, 12.611], [8.625, 1.405, 6.239], [9.684, 7.362, 14.405], [2.862, 2.906, 7.279], [1.826, 6.92, 8.632], [10.411, 3.842, 6.19], [7.854, 7.572, 12.699], [6.499, 3.457, 7.513], [7.624, 4.631, 7.557], [4.256, 3.054, 6.358], [7.015, 5.874, 6.733], [8.949, 10.359, 5.817], [5.631, 6.51, 11.744], [7.37, 8.236, 5.691], [0.122, 10.459, 11.091], [3.783, 0.12, 7.386], [2.768, 4.384, 10.1], [3.461, 9.398, 6.355], [6.651, 7.789, 11.692], [7.291, 8.768, 8.897], [8.755, 1.414, 7.882], [5.311, 5.152, 16.423], [0.494, 1.941, 13.136], [8.04, 3.913, 10.393], [9.383, 10.43, 10.036], [5.439, 4.908, 11.834], [2.096, 7.242, 5.486], [6.136, 8.044, 8.007], [7.091, 1.838, 5.753], [0.735, 5.986, 12.303], [9.135, 4.276, 7.102], [0.604, 6.722, 5.973], [6.324, 7.329, 6.544], [3.176, 3.6, 8.738], [4.586, 2.409, 13.276], [10.206, 1.302, 11.898], [7.99, 2.307, 10.099], [7.843, 4.937, 9.12], [9.776, 2.42, 5.608], [7.355, 7.956, 10.265], [1.623, 8.347, 9.358], [1.421, 3.504, 6.772], [3.222, 7.095, 7.809], [9.428, 4.364, 11.088], [3.409, 7.758, 6.331], [8.639, 8.682, 7.938], [8.071, 7.608, 14.308], [4.869, 7.239, 5.822], [3.265, 9.125, 11.306], [10.0, 7.893, 5.708], [8.78, 8.806, 6.29], [1.496, 0.223, 10.226], [7.026, 10.352, 9.145], [6.764, 4.139, 11.377], [0.356, 4.467, 11.854], [5.292, 4.601, 13.481], [1.536, 3.764, 10.945], [5.224, 0.85, 7.162], [3.758, 9.966, 8.847], [0.29, 3.541, 13.187], [4.108, 4.512, 11.014], [0.204, 5.249, 5.353], [0.657, 6.54, 7.591], [2.569, 9.56, 9.905], [5.748, 2.313, 6.641], [0.346, 9.18, 12.078], [6.039, 5.856, 18.712], [0.782, 2.251, 18.714], [7.741, 2.332, 22.395], [6.154, 2.901, 15.045], [7.283, 5.895, 16.992], [4.555, 4.175, 18.27], [4.625, 7.573, 18.33], [10.225, 1.366, 14.439], [8.402, 7.552, 16.861], [2.491, 5.837, 22.389], [9.837, 7.564, 18.284], [10.183, 2.335, 22.338], [0.759, 9.377, 18.648], [7.743, 5.831, 22.39], [2.485, 9.336, 22.393], [10.137, 7.588, 20.382], [8.888, 7.584, 21.968], [3.12, 4.081, 16.847], [6.301, 9.332, 20.868], [6.083, 2.718, 18.356], [8.889, 0.581, 21.97], [8.185, 4.111, 16.695], [7.414, 4.079, 20.579], [5.749, 9.071, 12.116], [8.715, 9.489, 18.29], [3.635, 0.583, 21.968], [4.887, 0.582, 20.384], [7.416, 0.58, 20.582], [2.129, 2.335, 17.0], [4.888, 7.581, 20.381], [3.635, 7.585, 21.965], [3.637, 4.084, 21.97], [9.86, 0.634, 18.351], [6.007, 9.269, 18.729], [8.686, 2.249, 18.344], [1.052, 5.837, 20.862], [7.226, 9.307, 16.856], [3.4, 5.884, 18.573], [6.301, 5.831, 20.867], [7.415, 7.583, 20.58], [4.887, 4.082, 20.385], [10.138, 0.583, 20.382], [0.629, 4.049, 16.781], [10.184, 5.836, 22.335], [1.921, 5.73, 17.08], [1.581, 9.061, 14.902], [3.028, 0.411, 16.935], [2.165, 7.587, 20.574], [2.166, 0.586, 20.577], [3.454, 9.198, 18.569], [6.3, 2.329, 20.868], [7.189, 2.316, 16.722], [1.049, 9.337, 20.863], [6.048, 0.528, 16.848], [4.55, 0.452, 18.262], [10.179, 9.337, 22.338], [1.052, 2.335, 20.865], [2.49, 2.336, 22.394], [3.58, 2.293, 18.487], [8.67, 0.818, 16.195], [7.092, 6.4, 14.881], [0.471, 0.665, 16.569], [4.926, 9.332, 22.336], [8.888, 4.08, 21.966], [4.932, 2.332, 22.342], [4.934, 5.836, 22.341], [7.736, 9.332, 22.401], [2.166, 4.085, 20.579], [0.721, 7.456, 16.848], [9.764, 4.043, 18.242], [10.138, 4.081, 20.38], [2.014, 9.164, 16.987], [5.386, 3.237, 14.005], [2.023, 1.5, 12.834], [7.557, 9.026, 14.893], [3.962, -0.031, 13.569], [1.076, 7.687, 13.557], [9.945, 0.928, 15.658], [5.816, 7.747, 16.656], [0.721, 5.782, 18.754], [8.742, 5.791, 18.516], [4.589, 6.481, 14.985], [2.557, 6.011, 14.88], [3.312, 7.528, 16.66]]}, "run_times": ["melt and quench of 2 cells with the learned potential PET-MAD, 64 runs (156 atoms): 2,902 to 4,770 s each on 4 vCPUs (AMD EPYC).", "r²SCAN relaxation, 127 runs (156 atoms): 248 to 3,036 s each on 16 vCPUs (AMD EPYC, Intel Xeon).", "HSE06 single point, 4 runs (156 atoms): 382 to 562 s each on 16 vCPUs (AMD EPYC)."]}